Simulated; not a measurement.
{"formula": "Cs3Y2BiSe6", "space_group": "C2/m", "property": "orbital make-up of the electronic states", "method": {"name": "r²SCAN+rVV10, with Löwdin's projections of the states", "program": "our DFT code", "known_error": "In our tests on 61 crystals, our DFT code and VASP agreed within 0.05 eV on a centre and 1 point on a share nine times in ten, but another choice of orbitals often changes a share by 10 to 60% of itself, and typically moves a centre by 0.1 eV, or by 0.3 for an early metal's d and 0.7 for a metal's p."}, "notes": ["Our DFT code projects the states on free atoms' orbitals, made orthogonal by Löwdin's method, and our own script averages over energy, so counts and shares are approximate.", "A shell's centre is the mean energy of the middle 80% of its filled states, over all its element's atoms, and its marks are the means around their 10% and 90% points. Its count includes its share of the bonds, so a formally empty shell has one too.", "Energies are from the valence-band top, and states are counted down to −17 eV. A shell may have gaps between its marks, so its centre is a mean and needn't be a level. Weight in a distant band can pull a mark far out, and the centre too.", "The shares of the highest filled and the lowest empty state are means over any states that are degenerate with them. Those within 0.3 eV can differ, since a flatter band nearby can outweigh that state.", "The empty d shell of Cs isn't projected on, so the other atoms' shares take in part of that weight.", "The d shell of Y is wide enough to take in part of the neighbours' states, so its weight in the filled states can be too high.", "These states are calculated without spin–orbit coupling, which would split Bi 6p, Cs 5p and Se 4p.", "The remaining notes are on the crystal's structure and ground state.", "Without spin–orbit coupling, the gap in r²SCAN+rVV10 of a compound of Pb, Bi or Po can be far wider than the real one, as it is in PbTe and Bi₂Te₃.", "With spin–orbit coupling a gap in r²SCAN+rVV10 is usually too narrow, so it needn't be nearer the real one than the gap without."], "caution": "Some of these results are doubtful; see the notes after them.", "values": {"filled_shells": {"Cs 5p": {"electrons_per_atom": 6.0, "centre_eV": -8.25, "lower_mark_eV": -8.7, "upper_mark_eV": -8.0}, "Y 4d": {"electrons_per_atom": 1.7, "centre_eV": null, "lower_mark_eV": null, "upper_mark_eV": -0.8}, "Bi 6s": {"electrons_per_atom": 2.0, "centre_eV": -9.68, "lower_mark_eV": -12.6, "upper_mark_eV": -3.0}, "Bi 6p": {"electrons_per_atom": 2.2, "centre_eV": null, "lower_mark_eV": null, "upper_mark_eV": -1.9}, "Se 4p": {"electrons_per_atom": 4.9, "centre_eV": -1.41, "lower_mark_eV": -2.9, "upper_mark_eV": -0.4}}, "shares_within_0.3_eV_of_the_valence_band_top_percent": {"Se 4p": 84, "Bi 6s": 7, "Y 4d": 5, "the rest": 3}, "shares_within_0.3_eV_of_the_conduction_band_bottom_percent": {"Y 4d": 51, "Se 4p": 6, "Bi 6p": 1, "the rest": 42}, "shares_of_the_highest_filled_state_percent": {"Se 4p": 85, "Bi 6s": 8, "Y 4d": 4, "the rest": 3}, "shares_of_the_lowest_empty_state_percent": {"Y 4d": 49, "Se 4p": 5, "the rest": 46}}, "structure": {"cell": {"a": 7.367, "b": 12.755, "c": 8.659, "beta": 106.45}, "sites": [["Cs", "2a", 0, 0, 0], ["Cs", "4g", 0, 0.3359, 0], ["Y", "4h", 0, 0.1669, 0.5], ["Bi", "2d", 0, 0.5, 0.5], ["Se", "4i", 0.222, 0, 0.6882], ["Se", "8j", 0.2334, 0.3297, 0.6892]], "relaxed_in": "r²SCAN+rVV10", "starting_structure": "a calculated one from the Alexandria database"}, "ground_state": {"method": "r²SCAN+rVV10", "program": "our DFT code", "energy_above_hull_meV_per_atom": 0, "magnetic_order": "none"}, "notes_on_the_results": {"notes": ["Part of Y 4d lies far down, among the s bands, which pull its lower mark down to −11.0 eV, and can pull its centre too, which comes out at −2.54 eV, so neither is given as a value.", "Part of Bi 6p lies far down, among the s bands, which pull its lower mark down to −9.8 eV, and can pull its centre too, which comes out at −3.35 eV, so neither is given as a value.", "The highest energy at which Cs 5p holds most of the states is −7.90 eV, and the next band begins 4.65 eV above that.", "The rest of the states lies in shells that aren't named, such as most elements' outer s, or in no orbital, as between the atoms. At the conduction-band bottom it is so large that the named shells are a poor description. Most metals' empty p shells aren't projected on, so their neighbours' counts and shares take in part of that weight."]}, "run_times": {"this_property": ["Our DFT code, r²SCAN+rVV10 single point with density of states (12 atoms, 48 k-points, 567-point k-mesh for the density of states): 82 s on 16 vCPUs (Intel Xeon)."]}}